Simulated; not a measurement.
{"formula": "Mg3HgSe4", "space_group": "P-43m", "property": "point defect", "of": {"defect": "N on Se's site"}, "method": {"name": "r²SCAN+rVV10 supercell at one k-point, searched from several starting structures in PBEsol, corrected for its size, and set against HSE06's band edges", "program": "VASP 6.6.1, with our DFT code for the band edges and the permittivity, and pydefect 0.10.1 for the correction", "known_error": "Twenty-four acceptors' levels were 0.26 eV from measured ones on average, and mostly too deep, and localised holes were up to 0.8 eV too deep; formation energies were 0.5 eV off for Schottky and Frenkel pairs, nearly all in halides, and a like calculation of neutral oxygen vacancies was 0.8 eV off."}, "notes": ["Charges from +3 to −1 were calculated, in a supercell of 48 atoms whose images lie 10.4 Å apart. There, at one mean-value k-point, away from Γ, VASP relaxed 21 defect structures with PBEsol, and then, with r²SCAN+rVV10, the best at each charge that the defect held. A relaxation stops, often at its first step in the second functional, once it is predicted to gain under 4 meV more in the first or 8 meV in the second, and that gain is counted. One that runs out of steps may have up to 50 meV left. The size correction (after Kumagai and Oba) uses a static permittivity of 9.2.", "N₂ is taken as no richer than at 1000 K and 1 bar, and all else is at 0 K.", "The remaining notes are on the crystal's structure and ground state.", "The gap in r²SCAN+rVV10 is typically 20 to 30% too narrow, by our tests.", "With spin–orbit coupling a gap in r²SCAN+rVV10 is usually too narrow, so it needn't be nearer the real one than the gap without."], "caution": "Some of these results are doubtful; see the notes after them.", "values": {"host_band_gap_eV": 2.33, "stable_charges": [3, 1, 0, -1], "further_charges_may_be_stable": true, "transition_levels": [{"charges": "+3/+1", "above_valence_band_eV": 0.27, "below_conduction_band_eV": 2.06}, {"charges": "+1/0", "above_valence_band_eV": 0.49, "below_conduction_band_eV": 1.84}, {"charges": "0/-1", "above_valence_band_eV": 0.53, "below_conduction_band_eV": 1.8, "kind": "hole localised at the defect"}], "formation_energy_with_fermi_level_at_valence_band_top_eV": {"+3": 2.87, "+1": 3.42, "0": 3.91, "-1": 4.44}, "formation_energy_with_fermi_level_in_mid_gap_eV": 3.28, "growth_for_these_energies": {"favours_the_defect": "most", "chemical_potentials_from_elements_at_0_K_eV": {"N": -1.03, "Se": -0.51}, "in_equilibrium_with": ["the phases into which the crystal would decompose, in its place", "elemental Hg", "N₂ gas at 1000 K and 1 bar", "solid HgSe from the Materials Project"]}, "unpaired_electrons": {"+3": 0, "+1": 0, "0": 1, "-1": 0}}, "structure": {"cell": {"a": 5.979}, "sites": [["Mg", "3c", 0, 0.5, 0.5], ["Hg", "1a", 0, 0, 0], ["Se", "4e", 0.2575, 0.2575, 0.2575]], "relaxed_in": "r²SCAN+rVV10", "starting_structure": "a calculated one, made by putting other elements into a structure from the Materials Project or the Crystallography Open Database and relaxing it with the learned potential PET-OMat"}, "ground_state": {"method": "r²SCAN+rVV10", "program": "our DFT code", "energy_above_hull_meV_per_atom": 31, "magnetic_order": "none"}, "notes_on_the_results": {"notes": ["Aligned by the mean electrostatic potential, HSE06's valence-band top lies 0.31 eV below r²SCAN+rVV10's, and its conduction-band bottom 0.19 eV above r²SCAN+rVV10's, whose gap is 1.83 eV with the supercell's settings. These values leave out spin–orbit coupling, which narrows the ground state's gap by 0.12 eV. Unless it is said below, a deep level stays put while those edges move, so its depth changes by that edge's shift.", "The level (+3/+1) is where those two charges cross, but the charge +2 may be stable between them, since no state was found that holds its electron, but with a calculated band mass of 0.18 free-electron masses that would be bound too tightly for a hydrogen-like model. The charge of +1 may not be stable at all, since the state at a charge of +2 may lie lower. At the level (0/−1) the hole is localised on and around one N (one with 1 Hg and 3 Mg neighbours). Its energy is taken from the orbital that it empties, in the distorted cell with that orbital filled, since r²SCAN would spread it out, and moves with the valence-band top from r²SCAN to HSE06. In our tests holes that spread this far over their neighbours came out 0.2 to 0.3 eV too deep in a cell of the usual size.", "At a charge of −1, it has 3 Mg at 2.03 Å and 1 Hg at 2.20 Å, where Se had 3 Mg at 2.56 Å and 1 Hg at 2.67 Å. At a charge of +1, it has 1 Se at 2.01 Å and 3 Mg at 2.08 Å, where Se had 3 Mg at 2.56 Å and 1 Hg at 2.67 Å (of which 1 Hg is now 4.39 Å away), and lies 1.1 Å off the site, and one Se atom has moved 1.1 Å towards the defect's site. At a charge of +3, it has 1 Se at 1.87 Å and 3 Mg at 2.08 to 2.14 Å, where Se had 3 Mg at 2.56 Å and 1 Hg at 2.67 Å (of which 1 Hg is now 4.18 Å away), and lies 0.9 Å off the site, and one Se atom has moved 1.8 Å towards the defect's site, and two Se have formed a bond of 2.43 Å. At a charge of 0 the defect has the localised hole. 31% of its orbital is on one N, with 31% in all on two Se and 13% on one Hg, up to 4.4 Å away. The N's 3 bonds to Mg, of 2.03 Å, lengthen by between 0.06 and 0.09 Å, and its bond to Hg, of 2.20 Å, shortens by 0.05 Å.", "These energies put the crystal 31 meV per atom above its competing phases of other formulas, so it is taken as level with them, which narrows the chemical potentials' range or fixes them.", "The following capture's numbers are only for information, and aren't settled, since the carrier is loosely trapped, and in GaN such a one's emission came out 0.8 eV too low. At a charge of 0 the defect can capture an electron from the conduction-band bottom, which frees 1.80 eV. The atoms then move, by 3.3 amu^½ Å in mass-weighted distance, and give 0.29 eV to phonons, so the emission peaks at 1.50 eV. Of that relaxation, 0.12 eV is the correction for the cell's size, mostly for the ions' polarisation beyond it. The motion and its forces are only those within the cell. By the forces that set off that motion, the phonons' mean energy is 42 meV, and so the Huang–Rhys factor is 7.0. That makes the band 0.26 eV wide at half its height in the cold, and 0.32 eV at 300 K. The two states' parabolas cross 1.9 eV up, which is the classical barrier to capture without light. Any error in HSE06's gap passes into these energies.", "These further numbers aren't settled. A state at a charge of +2 isn't counted, since this method can't put a further, loosely held hole on the same footing as the trapped first one. If it is counted, then by r²SCAN+rVV10's own states, at +3, +2, +1, 0 and −1, without the trapped one, the metastable (+3/+2) lies 0.45 eV above the valence-band top.", "The level (+3/+1) lies inside r²SCAN's own valence band, and would leave the gap if it moved with that edge to HSE06's. The charge 0 is stable by only 0.02 eV, which is within this method's error, so it may not be stable at all. Only the nearest neighbours are listed, so longer bonds may be left out.", "Another form of this crystal is 1 meV per atom lower, so this one may be unstable to a distortion that this supercell can't hold."]}, "run_times": {"this_property": ["Our DFT code, r²SCAN single point, 2 runs (8 atoms): 7 s (54 k-points) and 8 s (256 k-points) on 4 vCPUs.", "Our DFT code, r²SCAN single point with band energies, 2 runs (8 atoms, 54 k-points): 6 s (bands at 2 k-points) and 9 s (bands at 19 k-points) on 4 vCPUs.", "Our DFT code, HSE06 single point (8 atoms, 54 k-points): 16 s on 16 vCPUs (AMD EPYC).", "Our DFT code, r²SCAN single point with band energies (8 atoms, 5×5×5 k-mesh, bands at 4 k-points): 8 s on 4 vCPUs (Intel Xeon 6975P-C).", "Our DFT code, r²SCAN DFPT Γ-point phonons, permittivity and Born charges with their ground state (8 atoms, 5×5×5 k-mesh, further k-points of its own for the field's response): 93 s on 4 vCPUs (Intel Xeon 6975P-C).", "pydefect, finite-size charge corrections, 31 runs: 2 to 4 s each on 4 vCPUs (AMD EPYC), summing to 91 s.", "Its runs, timed or not, include those on the perfect crystal, and any on an element, but not those behind its hull of competing phases."]}}